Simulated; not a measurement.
{"formula": "BaAu4Bi", "space_group": "F-43m", "property": "electric field gradients and quadrupole couplings", "method": {"name": "r²SCAN", "program": "dft", "known_error": "These runs use's own PAW data, which differ from the ground state's."}, "notes": ["The gradients are for atoms at rest. Vzz is the tensor's principal value of largest size. A coupling is the size of eQVzz/h, for the isotope's tabulated quadrupole moment Q (Stone, IAEA, INDC(NDS)-0833, 2021).", "Spin–orbit coupling is left out, which can move the gradients at and beside Au and Bi. In our tests it moved some heavy elements' by next to nothing, and Bi's in Bi₂Se₃ by over half."], "values": {"sites": {"Ba": {"Vzz_1e21_V_per_m2": 0.0}, "Au": {"Vzz_1e21_V_per_m2": -21.6, "asymmetry": 0.0, "Vzz_axis": "along ⟨111⟩", "isotope": "197Au", "quadrupole_coupling_size_MHz": 285, "highest_NQR_line_MHz": 143}, "Bi": {"Vzz_1e21_V_per_m2": 0.0}}}, "structure": {"cell": {"a": 8.215}, "sites": [["Ba", "4a", 0, 0, 0], ["Au", "16e", 0.625, 0.625, 0.625], ["Bi", "4c", 0.25, 0.25, 0.25]], "relaxed_in": "r²SCAN", "starting_structure": "a calculated one from the Alexandria database"}, "ground_state": {"method": "r²SCAN", "program": "dft", "energy_above_hull_meV_per_atom": 81, "magnetic_order": "none"}, "notes_on_the_results": {"notes": ["Among the atoms of Au, Vzz lies along 4 different directions.", "By Löwdin's projections in the DFT code, Au's d orbitals hold 9.74 electrons, and dxy + dx²−y² − (dxz + dyz)/2 − dz² is +0.02, with z along the axis of Vzz. These counts move charge from anions to cations, so they compare only between sites with like neighbours, and to about 0.03 electron. A positive imbalance makes Vzz more positive, but uneven p orbitals, which aren't counted, often outweigh it.", "The gradient at Au is less sure than the known error says. Those of linear gold(I) were 11 to 38% too small, and those of square-planar gold(III) up to 1.9 mm/s off, most of all where the measured one is near zero.", "The remaining notes are on the crystal's structure and ground state.", "Spin–orbit coupling takes the ground state's density of states at the Fermi level from 0.31 to 0.44 per eV per atom."]}, "run_times": {"this_property": ["r²SCAN single point with electric field gradients (6 atoms, 14×14×14 k-mesh): 31 s on 4 vCPUs (Intel Xeon).", "r²SCAN single point with electric field gradients on a coarser k-mesh as a check (6 atoms, 11×11×11 k-mesh): 24 s on 4 vCPUs (Intel Xeon).", "r²SCAN single point (6 atoms, 9×9×9 k-mesh): 16 s on 4 vCPUs (AMD EPYC).", "Together these used 4.7 vCPU-minutes."]}}